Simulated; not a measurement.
{"series": "on amorphous Ta₂O₅ with 4.7 OH per nm²: first M(NEtMe)₄ binds at O–H and loses NEtMe as HNEtMe; and in this step H₂O replaces the grafted group's NEtMe with OH, releasing HNEtMe", "what_changes": "the central atom M", "about": "These values are gathered from the members' own records, and the series may have further members that aren't given here. A pair of members is compared in the methods that have both. The methods disagree on it if two put it in opposite orders, each by more than any stated margin, and it's otherwise too close to tell if one is within that margin. Signs are counted likewise. A percentage is null where the mean size is within the margin. Agreement between methods doesn't show that they're right.", "quantities": [{"quantity": "the adsorption energy, in eV", "methods_and_checks": ["Plane-wave PAW DFT on slabs in the DFT code, with no zero-point terms. A learned potential proposed the structures, r²SCAN+rVV10 converged them, and any other method is a single point on those. This sort of step missed our check against measurements. Against 4 measured apparent activation energies, of silanes with silica's OH and of water with Al–CH₃, with zero-point terms added, r²SCAN+rVV10 was off by 0.27 eV on average (31% of their mean size), and too low in 2. On the same structures the error was 0.26 eV (30%) in HSE06-D3(BJ), 0.28 eV (33%) in rev-vdW-DF2, 0.48 eV (56%) in RPBE. Of 5 differences over 0.3 eV between those cases, r²SCAN+rVV10 had the right sign in 3, and was off by 0.45 eV (55%) on average. One reference was measured in supercritical CO₂, and one is our slope through two measured rates. No barrier of a metal precursor, or on a nitride, was checked. As a rough test of energies, one molecule's ligand exchanges in r²SCAN+rVV10 released this share of a whole cycle's measured heat, which includes the film's condensation: 72% for Al₂O₃. RPBE has no dispersion term, so can put a state that dispersion binds, as it does a large adsorbed molecule, far too high. The methods' agreement is therefore also counted without it."], "members": [{"member": "Hf", "note": "Its own record lists a doubt. It lies at whichever site of one amorphous patch its own search chose, so a difference from another member can be that of their sites.", "r²SCAN+rVV10": -0.88, "HSE06-D3(BJ)": -0.84, "rev-vdW-DF2": -0.82, "RPBE": -0.44, "ωB97M-V": -0.77}, {"member": "Zr", "note": "Its own record lists a doubt. Its path starts with one bond already parted, for which no saddle was located. Its largest rise ends at a product far above its lowest. Its barrier is out of a deeper well, in which a bond has already changed. It lies at whichever site of one amorphous patch its own search chose, so a difference from another member can be that of their sites.", "r²SCAN+rVV10": -0.88, "HSE06-D3(BJ)": -0.84, "rev-vdW-DF2": -0.82, "RPBE": -0.44, "ωB97M-V": -0.77}], "agreement": {"margin": 0.03, "all methods but RPBE": {"on_each_member's_sign": {"agree": 2, "disagree": 0}, "on_each_pair's_order": {"agree": 0, "disagree": 0, "too_close_to_tell": 1}}, "all methods": {"on_each_member's_sign": {"agree": 2, "disagree": 0}, "on_each_pair's_order": {"agree": 0, "disagree": 0, "too_close_to_tell": 1}}, "HSE06-D3(BJ) against r²SCAN+rVV10": {"on_each_member's_sign": {"agree": 2, "disagree": 0}, "on_each_pair's_order": {"agree": 0, "disagree": 0, "too_close_to_tell": 1}, "mean_difference": 0.04, "mean_absolute_difference_as_percent_of_the_mean_size": 4.5, "mean_absolute_difference_in_changes_between_members_as_percent_of_their_mean_size": null}, "rev-vdW-DF2 against r²SCAN+rVV10": {"on_each_member's_sign": {"agree": 2, "disagree": 0}, "on_each_pair's_order": {"agree": 0, "disagree": 0, "too_close_to_tell": 1}, "mean_difference": 0.06, "mean_absolute_difference_as_percent_of_the_mean_size": 6.8, "mean_absolute_difference_in_changes_between_members_as_percent_of_their_mean_size": null}, "ωB97M-V against r²SCAN+rVV10": {"on_each_member's_sign": {"agree": 2, "disagree": 0}, "on_each_pair's_order": {"agree": 0, "disagree": 0, "too_close_to_tell": 1}, "mean_difference": 0.11, "mean_absolute_difference_as_percent_of_the_mean_size": 12.5, "mean_absolute_difference_in_changes_between_members_as_percent_of_their_mean_size": null}, "RPBE against r²SCAN+rVV10": {"on_each_member's_sign": {"agree": 2, "disagree": 0}, "on_each_pair's_order": {"agree": 0, "disagree": 0, "too_close_to_tell": 1}, "mean_difference": 0.44, "mean_absolute_difference_as_percent_of_the_mean_size": 50.0, "mean_absolute_difference_in_changes_between_members_as_percent_of_their_mean_size": null}}}, {"quantity": "the reaction energy, in eV", "methods_and_checks": ["Plane-wave PAW DFT on slabs in the DFT code, with no zero-point terms. A learned potential proposed the structures, r²SCAN+rVV10 converged them, and any other method is a single point on those. This sort of step missed our check against measurements. Against 4 measured apparent activation energies, of silanes with silica's OH and of water with Al–CH₃, with zero-point terms added, r²SCAN+rVV10 was off by 0.27 eV on average (31% of their mean size), and too low in 2. On the same structures the error was 0.26 eV (30%) in HSE06-D3(BJ), 0.28 eV (33%) in rev-vdW-DF2, 0.48 eV (56%) in RPBE. Of 5 differences over 0.3 eV between those cases, r²SCAN+rVV10 had the right sign in 3, and was off by 0.45 eV (55%) on average. One reference was measured in supercritical CO₂, and one is our slope through two measured rates. No barrier of a metal precursor, or on a nitride, was checked. As a rough test of energies, one molecule's ligand exchanges in r²SCAN+rVV10 released this share of a whole cycle's measured heat, which includes the film's condensation: 72% for Al₂O₃. RPBE has no dispersion term, so can put a state that dispersion binds, as it does a large adsorbed molecule, far too high. The methods' agreement is therefore also counted without it."], "members": [{"member": "Hf", "note": "Its own record lists a doubt. It lies at whichever site of one amorphous patch its own search chose, so a difference from another member can be that of their sites.", "r²SCAN+rVV10": -0.63, "HSE06-D3(BJ)": -0.58, "rev-vdW-DF2": -0.56, "RPBE": -1.32, "ωB97M-V": -0.62}, {"member": "Zr", "note": "Its own record lists a doubt. Its largest rise ends at a product far above its lowest. Its barrier is out of a deeper well, in which a bond has already changed. It lies at whichever site of one amorphous patch its own search chose, so a difference from another member can be that of their sites.", "r²SCAN+rVV10": -0.76, "HSE06-D3(BJ)": -0.81, "rev-vdW-DF2": -0.68, "RPBE": -1.2, "ωB97M-V": -0.85}], "agreement": {"margin": 0.03, "all methods but RPBE": {"on_each_member's_sign": {"agree": 2, "disagree": 0}, "on_each_pair's_order": {"agree": 1, "disagree": 0}}, "all methods": {"on_each_member's_sign": {"agree": 2, "disagree": 0}, "on_each_pair's_order": {"agree": 0, "disagree": 1}}, "HSE06-D3(BJ) against r²SCAN+rVV10": {"on_each_member's_sign": {"agree": 2, "disagree": 0}, "on_each_pair's_order": {"agree": 1, "disagree": 0}, "mean_difference": 0.0, "mean_absolute_difference_as_percent_of_the_mean_size": 7.2, "mean_absolute_difference_in_changes_between_members_as_percent_of_their_mean_size": 76.9}, "rev-vdW-DF2 against r²SCAN+rVV10": {"on_each_member's_sign": {"agree": 2, "disagree": 0}, "on_each_pair's_order": {"agree": 1, "disagree": 0}, "mean_difference": 0.075, "mean_absolute_difference_as_percent_of_the_mean_size": 10.8, "mean_absolute_difference_in_changes_between_members_as_percent_of_their_mean_size": 7.7}, "ωB97M-V against r²SCAN+rVV10": {"on_each_member's_sign": {"agree": 2, "disagree": 0}, "on_each_pair's_order": {"agree": 1, "disagree": 0}, "mean_difference": -0.04, "mean_absolute_difference_as_percent_of_the_mean_size": 7.2, "mean_absolute_difference_in_changes_between_members_as_percent_of_their_mean_size": 76.9}, "RPBE against r²SCAN+rVV10": {"on_each_member's_sign": {"agree": 2, "disagree": 0}, "on_each_pair's_order": {"agree": 0, "disagree": 1}, "mean_difference": -0.565, "mean_absolute_difference_as_percent_of_the_mean_size": 81.3, "mean_absolute_difference_in_changes_between_members_as_percent_of_their_mean_size": 192.3}}}]}